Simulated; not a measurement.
{"formula": "AgMgAlF6", "space_group": "P-31c", "property": "relaxed structure and formation energy", "method": {"name": "r²SCAN", "program": "dft", "known_error": "On oxides and halides in our tests, it missed measured formation enthalpies by 0.07 eV per atom and volumes by 1% on average. Its competing phases and elements may have used one too. Put on one zero, their energies agreed within 0.13 meV per atom in nine of ten, but about one magnetic run in fifty ended in another state."}, "notes": ["A learned potential took the relaxation's first steps, and DFT finished it. No distortion of lower symmetry was looked for, except any that an order of spins or orbitals brings, so the crystal may be unstable against one.", "The hull is built from a list of measured and predicted phases of these elements, in the same method. Most of those were relaxed by a learned potential and then loosely by DFT, which in a few left the potential's cell as it was.", "In our tests the cohesive energies of 22 transition metals missed by 0.4 eV per atom on average, and a compound carries its elements' errors in proportion.", "The formation energy is relative to fcc Ag, hcp Mg, fcc Al and F₂ molecules.", "Our list of phases has no other structure of this formula, so none was compared.", "r²SCAN puts Cu's and Ag's filled d levels too high, so such a compound's gap is typically 1 to 2 eV too narrow, and can close."], "structure": {"cell": {"a": 5.102, "c": 10.316}, "sites": [["Ag", "2b", 0, 0, 0], ["Mg", "2c", "1/3", "2/3", 0.25], ["Al", "2d", "2/3", "1/3", 0.25], ["F", "12i", 0.0253, 0.3874, 0.6517]], "relaxed_in": "r²SCAN", "before_relaxation": {"source": "a calculated one from the Alexandria database", "space_group": "P-31c", "cell": {"a": 5.186, "c": 10.521}, "sites": [["Ag", "2b", 0, 0, 0], ["Mg", "2c", "1/3", "2/3", 0.25], ["Al", "2d", "2/3", "1/3", 0.25], ["F", "12i", 0.0257, 0.3886, 0.6525]]}}, "values": {"formation_energy_eV_per_atom": -3.235, "energy_above_hull_meV_per_atom": 39, "cohesive_energy_eV_per_atom": 4.73, "band_gap_eV": 3.54, "gap_is_direct": true, "least_direct_gap_eV": 3.54, "density_g_per_cm3": 3.9, "volume_Å3_per_atom": 12.92, "magnetic_order": "none", "dimensions_of_bonding": 3, "is_polar": false, "nearest_neighbours_Å": {"Al–F": 1.81, "Mg–F": 1.99, "Ag–F": 2.47}, "neighbours": {"Ag": "6 F at 2.47 Å [AgF₆ octahedron, angles 84 to 96°]", "Mg": "6 F at 1.99 Å [MgF₆ octahedron, angles 74 to 96°]", "Al": "6 F at 1.81 Å [AlF₆ octahedron, angles 83 to 94°]", "F": "1 Al at 1.81 Å, 1 Mg at 1.99 Å and 1 Ag at 2.47 Å"}, "shortest_distances_of_other_pairs_Å": {"Mg–Al": 2.95, "Ag–Mg": 3.91, "Ag–Al": 3.91}, "lowest_mixture_of_other_formulas": [{"formula": "Ag2MgAlF7", "space_group": "Ima2", "share_of_atoms": 0.611, "formation_energy_eV_per_atom": -2.903, "structure_is_from": "our own calculations"}, {"formula": "AlF3", "space_group": "R-3c", "share_of_atoms": 0.222, "formation_energy_eV_per_atom": -3.87, "structure_is_from": "the Materials Project"}, {"formula": "MgF2", "space_group": "P4_2/mnm", "share_of_atoms": 0.167, "formation_energy_eV_per_atom": -3.835, "structure_is_from": "the Materials Project"}], "energy_above_that_mixture_meV_per_atom": 39}, "notes_on_the_results": {"notes": ["Through its 6 F, Ag shares corners with 6 Mg and 6 Al. Through its 6 F, Mg shares edges with 3 Al, and corners with 6 Ag. Through its 6 F, Al shares edges with 3 Mg, and corners with 6 Ag.", "No moments survive from a start with parallel spins.", "The band gap is direct, at Γ."]}, "run_times": {"relaxation_and_ground_state": ["The learned potential PET-MAD, first guess at the structure, which DFT may not use (18 atoms): 16 s on 4 vCPUs (Intel Xeon).", "r²SCAN single point (18 atoms, 48 k-points, spin-polarised): 13 s on 4 vCPUs (AMD EPYC).", "r²SCAN relaxation, 2 runs (18 atoms, 48 k-points): 11 s (4 steps) and 13 s (6 steps) on 4 vCPUs (AMD EPYC).", "r²SCAN relaxation (18 atoms, 256 k-points, 2 steps): 9 s on 16 vCPUs (AMD EPYC).", "r²SCAN single point with band energies, 2 runs (18 atoms, 48 k-points): 10 s (bands at 33 k-points) and 12 s (bands at 35 k-points) on 4 vCPUs (AMD EPYC).", "Together these used 7.4 vCPU-minutes."]}}